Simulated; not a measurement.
{"fragment": "Mo(PhMe)2", "formula": "MoC14H16", "covered_by": "PhMe*, 2 in the cell, or 1.1 a nm²", "abbreviations": {"PhMe": "toluene, C7H8"}, "face": "Mo(110)", "about": "Part of a network of reactions for the thermal atomic layer deposition of Mo on itself. The slab was cut from the crystal at rev-vdW-DF2's lattice (a = 3.149 Å), and is 6.7 Å thick, with its lowest 50% of atoms held. In rev-vdW-DF2's tests of this slab with Cl, CO and an adatom, a finer k-mesh than the energies' moved an energy of adsorption by up to 0.03 eV (1.5%), a wider cell (where the site was the same) by 0.02 eV (0.8%), and more held layers by 0.02 eV (0.9%), where the percentages are of those energies' mean size. ", "method": "Plane-wave PAW DFT in our DFT code. rev-vdW-DF2 made the structures and vibrations, from starts that learned potentials proposed, and r²SCAN+rVV10, optB88-vdW and RPBE are single points on those structures. optB88-vdW is close kin to rev-vdW-DF2, so their agreement shows little. RPBE has no dispersion, so it binds large fragments too weakly, to the slab and to each other. A star marks what is adsorbed. Energies are electronic, with no zero-point energy unless they say so. PET-MAD ran with D3 dispersion. The slab is Mo100, with its lowest 50 atoms held, in a cell of 1.75 nm² by 30 Å, with a dipole correction. Its k-mesh is 2×2 shifted for structures and 3×3 for energies, which are extrapolated from a Gaussian smearing of 0.2 eV. Each energy had a search for lower electronic states. rev-vdW-DF2's also tested for a magnet, and the other methods have spin only where it found one. In a bond or a structure the slab's atoms are marked (s) and the layer's (l), and z is from the slab's highest atom under the layer alone. Atoms count as bonded within 1.22 times the sum of their covalent radii plus 0.1 Å, and hollows of different stacking aren't told apart. Wavenumbers are with the slab held still, so by the reduced mass the stretch of a bond to one of its atoms is too low, by up to about half where that atom is much the lighter. The layer is held still too, so the stretch of a heavy atom's bond to one of its light atoms can be several times too low. The layer's copies are spectators, and whatever the equation names is added to them. Every structure has that same count, which stay whole on the slab but are arranged anew, and its energy is taken against the layer alone, as its own search arranged it, which needn't be the lowest way. What is added can squeeze the spectators into the rest of a small cell, which can cost more than on a wide face at this coverage. Only a metal atom that is added, bare or in a complex, may bond to spectators, and not if one of its ligands is their like. Any other bond to one counts as another species, and so as another step. Whether such a layer would form, or last at a process's temperature, isn't tested here.", "the_layer_alone_in_rev-vdW-DF2": {"copies_by_their_bonds": {"C to 1 Mo (×3); C to 2 Mo (×2); C to 3 Mo": 2}}, "known_errors": ["Against 9 binding energies of H, O and small molecules on Ru, Rh and Ir, derived from measurements, the mean absolute error was 0.33 eV (29% of the mean size) in rev-vdW-DF2, 0.49 (43%) in r²SCAN+rVV10, 0.33 (29%) in optB88-vdW and 0.29 (25%) in RPBE. In rev-vdW-DF2, all of them were too strong. RPBE's error is mostly that of NH₃ and two alkanes, which it binds too weakly or not at all. In rev-vdW-DF2, 7 differences between them of over 0.2 eV (0.61 on average) were 25% off, and 100% had the right sign. So rev-vdW-DF2 missed our pass mark (0.2 eV and 25%, with differences under 50% off and 85% right in sign). Trends between faces are barely tested. No measured case had a halogen, a precursor or a large ligand, or was on Mo or a compound.", "In all 26 whole reactions that were checked against tabulated enthalpies (of metal halides, carbonyls and RuO₄), all four methods put the way from the gaseous precursor to the film too far uphill, by a mean 1.6 to 1.9 eV a molecule (47% to 57% of the mean size). Their spread doesn't show this error, and how it's shared among the steps is unknown.", "That check is of clean faces. Among spectators only two values were checked, water's binding among O on Ru and CO's barrier to burning among O on Rh (with 0.44 of a layer, against the measured 0.5), and the mean absolute error was 0.18 eV (20% of the mean size) in rev-vdW-DF2, 0.33 (37%) in r²SCAN+rVV10, 0.18 (21%) in optB88-vdW and 0.27 (30%) in RPBE. These are too few for a pass.", "A lower arrangement may exist. A fragment that is no step's reactant has seldom had such a start.", "Of 161 random states and tops on covered faces, a search twice as long from another seed found one lower by over 0.1 eV for 29 (18%), by 1.12 eV at most, and only a higher one for 25. It found one for 1 of the 2 that had none.", "In 14 random cases with no spin in the narrower cells, VASP's r²SCAN+rVV10 gave the saddles' heights over their two ends within 0.008 eV of this program's on average (1.0% of their mean size), and 0.04 eV at worst."], "search": "The learned potential PET-MAD relaxed 56 starts, and then 32 changes to the lowest. The starts brought the free molecule down onto the layer or into a hole in it, or took its poses from the clean face, so a lower form may lie behind a barrier. Another learned potential relaxed the lowest again. DFT relaxed 5 of the proposed structures.", "reaction": "Mo(PhMe)2(g) → Mo(PhMe)2*", "its_energy_eV": {"covered": {"rev-vdW-DF2": -1.7, "r²SCAN+rVV10": -1.95, "optB88-vdW": -1.66, "RPBE": 0.48, "range": "2.43 eV, 168% of their mean size (0.29 eV without RPBE)", "signs": "differ, but only by RPBE's"}, "clean": {"rev-vdW-DF2": -2.06, "r²SCAN+rVV10": -2.34, "optB88-vdW": -1.94, "RPBE": 0.04}}, "rise_from_the_clean_face_eV": {"rev-vdW-DF2": 0.35, "r²SCAN+rVV10": 0.39, "optB88-vdW": 0.28, "RPBE": 0.44, "range": "0.16 eV, 44% of their mean size (0.11 eV without RPBE)", "signs": "agree"}, "in_rev-vdW-DF2": {"bonded": "C to 1 Mo (×3); C to 3 Mo; C to 2 Mo", "bonded_on_the_clean_face": "C to 1 Mo (×3); C to 3 Mo; C to 2 Mo", "bonds_to_the_slab_Å": {"C7–Mo(s)": [2.32], "C9–Mo(s)": [2.43, 2.53, 2.54], "C11–Mo(s)": [2.24], "C13–Mo(s)": [2.56, 2.65], "C15–Mo(s)": [2.4]}, "own_bonds_Å": {"Mo1–C6": 2.24, "C2–C6": 1.5, "Mo1–C7": 2.29, "C6–C7": 1.45, "Mo1–C9": 2.5, "C7–C9": 1.5, "Mo1–C11": 2.2, "C9–C11": 1.5, "Mo1–C13": 2.38, "C11–C13": 1.47, "Mo1–C15": 2.34, "C6–C15": 1.46, "C13–C15": 1.48, "Mo1–C21": 2.27, "C17–C21": 1.5, "Mo1–C22": 2.29, "C21–C22": 1.42, "Mo1–C24": 2.22, "C22–C24": 1.43, "Mo1–C26": 2.28, "C24–C26": 1.44, "Mo1–C28": 2.29, "C26–C28": 1.41, "Mo1–C30": 2.24, "C21–C30": 1.44, "C28–C30": 1.43}, "bader_charge_e": -0.76, "bader_charges_e": {"Mo1": 1.1, "C2": 0.03, "C6": -0.13, "C7": -0.3, "C9": -0.32, "C11": -0.34, "C13": -0.24, "C15": -0.26, "C17": 0.04, "C21": -0.1, "C22": -0.11, "C24": -0.14, "C26": -0.12, "C28": -0.1, "C30": -0.16}, "work_function_eV": {"the_layer_alone": 3.99, "with_it": 3.46}, "wavenumbers_cm-1": "30 38 39 69 89 98 113 134 168 172 190 216 234 254 296 309 316 324 352 367 383 389 415 442 463 482 514 520 544 595 602 623 678 693 718 762 778 792 807 828 841 849 868 887 896 949 952 964 977 985 987 1011 1016 1033 1055 1105 1116 1146 1178 1184 1213 1265 1272 1286 1317 1347 1362 1367 1369 1381 1384 1415 1423 1431 1442 1445 1480 2639 2697 2926 2950 2981 2987 2990 3009 3021 3039 3061 3062 3063 3074 3076 3091", "to_the_nearest_spectators_Å": ["H16–H(l) 2.44", "H10–H(l) 2.47"], "structure_Å": "Mo1 0.00 0.00 3.98; C2 2.89 1.24 2.95; H3 3.39 0.63 3.72; H4 2.74 2.25 3.33; H5 3.64 1.31 2.11; C6 1.60 0.61 2.53; C7 0.43 1.43 2.24; H8 0.44 2.49 2.53; C9 -0.85 0.81 1.77; H10 -1.75 1.43 2.00; C11 -1.04 -0.63 2.15; H12 -2.03 -1.07 2.28; C13 0.17 -1.46 2.11; H14 0.08 -2.53 2.36; C15 1.48 -0.83 2.36; H16 2.29 -1.47 2.72; C17 -0.15 3.00 5.63; H18 -0.88 3.40 4.91; H19 0.85 3.36 5.34; H20 -0.39 3.43 6.62; C21 -0.20 1.50 5.67; C22 0.96 0.73 5.93; H23 1.92 1.24 6.03; C24 0.92 -0.70 5.87; H25 1.84 -1.27 6.00; C26 -0.34 -1.37 5.76; H27 -0.39 -2.46 5.79; C28 -1.51 -0.61 5.59; H29 -2.47 -1.12 5.43; C30 -1.45 0.81 5.48; H31 -2.36 1.39 5.28; Mo(s) 0.72 1.61 -0.05; Mo(s) -1.06 -0.94 -0.07; Mo(s) -2.04 1.65 -0.17; Mo(s) 1.69 -1.01 -0.02; H(l) 4.63 -1.11 2.14; H(l) -2.29 3.74 2.69"}, "run_times": ["a search for a fragment's layers with the learned potential PET-MAD (175 atoms): 1,630 s on 16 vCPUs (AMD EPYC).", "anneals by molecular dynamics, and relaxations with a learned potential, and not DFT (130 atoms): 56 s on one shared H100.", "relaxations with a learned potential, and not DFT, 2 runs (130 to 161 atoms): 2 to 4 s each on one shared H100.", "rev-vdW-DF2 relaxation of a slab in our DFT code, 9 runs (130 to 161 atoms): 280 to 3,276 s each on 16 vCPUs (AMD EPYC, Intel Xeon).", "rev-vdW-DF2 single point on a slab in our DFT code, with a search for lower electronic states, 2 runs (130 atoms): 75 to 724 s each on 16 vCPUs (AMD EPYC).", "a search for a fragment's poses with the learned potential PET-MAD (131 atoms): 1,387 s on 16 vCPUs (AMD EPYC).", "a search for a fragment's poses among spectators with the learned potential PET-MAD (161 atoms): 562 s on 16 vCPUs (AMD EPYC).", "a run of our DFT code that needed more memory, 2 runs (130 to 161 atoms): 267 to 695 s each on 16 vCPUs (AMD EPYC, Intel Xeon).", "rev-vdW-DF2 single point on a slab in our DFT code, with a search for lower electronic states, 2 runs (130 to 161 atoms): 408 to 447 s each on 32 vCPUs (AMD EPYC, Intel Xeon).", "r²SCAN+rVV10 single point on a slab in our DFT code, with a search for lower electronic states, 2 runs (130 to 161 atoms): 353 to 525 s each on 16 vCPUs (AMD EPYC, Intel Xeon).", "optB88-vdW single point on a slab in our DFT code, with a search for lower electronic states, 2 runs (130 to 161 atoms): 200 to 260 s each on 16 vCPUs (AMD EPYC, Intel Xeon).", "RPBE single point on a slab in our DFT code, with a search for lower electronic states, 2 runs (130 to 161 atoms): 171 to 175 s each on 16 vCPUs (AMD EPYC, Intel Xeon).", "rev-vdW-DF2 force constants of an adsorbate by finite differences in our DFT code, 6 runs (161 atoms): 1,420 to 3,884 s each on 16 vCPUs (AMD EPYC, Intel Xeon)."]}